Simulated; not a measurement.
{"series": "Guests making the same hops into vacancies of amorphous Ta₄₀W₃₅Si₂₅, in which only the guest changes", "guest": "Au", "host": "amorphous Ta₄₀W₃₅Si₂₅", "what": "One Au atom on a site of Ta or W, hopping into a vacancy of that site's element beside it. A real glass needn't diffuse by vacancies, which can close up, above all when it's warm.", "method": "Plane-wave PAW DFT in our DFT code, in neutral cells at the host's own lattice, with a Gaussian smearing of 0.1 eV and no vibrational terms. r²SCAN relaxed the atoms to about 0.025 eV/Å, and ran climbing-image elastic bands to 0.06, at the one k-point (¼, ¼, ¼) and without the program's default test that a top has only one unstable direction. Its energies are single points with a search for lower electronic states, on a shifted 2×2×2 mesh, with a smooth cutoff centred on 510 eV, and are extrapolated to no smearing. PBEsol and RPBE have the same structures, scaled to the host's volume in that functional, with no relaxation or search of their own, so a very low barrier can come out negative. They start from r²SCAN's state, or for a foreign guest from V to Ni afresh, with a moment on it.", "search": "The learned potential PET-MAD-S 1.6 tried 24 random vacancies, each with up to three of its nearest like atoms. 22 stayed open at both ends of a hop with a barrier, and each took its easiest such hop. r²SCAN ran 12 of them for the host's own atom, and these are among those that it confirmed. So they aren't a fair sample of all its sites, and probably favour that atom over a guest. A guest starts from that atom's band. The potential also relaxed three bowed paths for it, and r²SCAN ran the lowest that went another way, if that was about as low. Other neighbours' hops, and the vacancy's way back round the guest, weren't tried.", "definitions": "The substitution energy is that of exchanging a host atom for the guest, with both elements as reservoirs. It and the binding count from any lower state to which the host relaxed once its atom was put back (host_settled_by_eV). A vacancy's formation energy is against its own element too. The binding is positive where the guest makes the vacancy cheaper to form. The barrier is the path's top over its start. The activation over the host's own atom is the guest's barrier, less that atom's on the same hop and less the binding. An element's reference is its crystal, relaxed in each functional: face-centred cubic Au; body-centred cubic Ta; body-centred cubic W. A rate is (kT/h) exp(−barrier/kT), with that prefactor assumed, for a guest that is already at the start. It ignores the hop back, and so is no rate of diffusion. Neighbours lie within 0.45 Å of the sum of the two covalent radii. Charges and volumes are Bader's, and are null where the program warned of unstable basins at or beside the guest, and for Be, whose charges proved erratic. Moments are Hirshfeld's, and in a host that is otherwise no magnet a small one on the cell alone may be an artefact. atoms_near lists those within 3.6 Å of the guest, by their x, y and z from it in Å. band is at the one k-point, and gives each image's distance of the guest from its start in Å, and its energy in eV. Of the other bands, an unfinished one was usually stopped as too high, so its top is no saddle, and one to no well ends under 0.05 eV below its top. band's_warnings are the program's own codes. estimated_change_at_a_relaxed_volume_eV comes from the pressures and the bulk modulus, and isn't included in any value.", "lab_check": "This sort of host hasn't been checked. In metallic glasses, changes between guests in the main method's mean activation over the host's own atom missed those in measured activation energies of diffusion by 105% of their size.", "known_errors": "Sites differ, and one guest's barriers in one host scatter by a median 60% of their mean. A missed path leaves a barrier too high. Twice as many bowed paths from another seed moved 48 barriers by a mean of 0.000 eV (0.0% of their mean size). Going from the one k-point to the mesh moved 1309 barriers of voids and vacancies by a mean of 0.05 eV (5% of their mean size), and a 3×3×3 mesh then moved 16 voids' barriers by a mean of 0.02 eV (1% of their mean size). VASP's r²SCAN, on the same structures, differed from 23 barriers by a mean of 0.005 eV (0.5% of their mean size). The test of a top's order left 13 voids' barriers unchanged, 12 of them in metallic glasses. Three more, in trial cells of nitrides, gave no comparison, as the repeat found a lower start. No larger cell was tried.", "the_host": {"cells": "3 periodic cells with no surface, chosen from four or five for a low energy and no strong Bragg peak, though so small a cell can be partly ordered or demixed. Learned potentials quenched them from the melt (NEP89, under 1 GPa, at about 4 and 60 K/ps). The learned PET-MAD-S 1.6 annealed each briefly and kept whichever of 570 or more local disturbances, swaps of unlike atoms among them, lowered it, and r²SCAN relaxed it to about zero stress. Such a glass can still settle further, and a deposited film can be more porous, less pure or crystalline.", "atoms_in_a_cell": {"Si": 25, "Ta": 40, "W": 35}, "in_r²SCAN_without_spin": {"density_g_cm3": 14.7, "one_cell's_rough_bulk_modulus_GPa": 240, "states_at_the_Fermi_level_per_eV_and_atom": 0.52, "mean_Bader_charges_e": {"Si": -0.92, "Ta": 0.78, "W": -0.23}}}, "over_the_hops": {"on_Ta_sites": {"substitution_energy_eV": {"count": 2, "mean": {"r²SCAN": 1.34, "PBEsol": 1.08, "RPBE": 1.18}, "r²SCAN's_range": [0.66, 2.01], "r²SCAN's_standard_error": 0.67, "methods'_agreement_beyond_0.05_eV": {"on_each_member's_sign": {"agree": 2, "disagree": 0}, "on_each_pair's_order": {"agree": 1, "disagree": 0}}}, "binding_to_the_vacancy_eV": {"count": 1, "mean": {"r²SCAN": 0.2, "PBEsol": 0.17, "RPBE": 0.22}, "methods'_agreement_beyond_0.05_eV": {"on_each_member's_sign": {"agree": 1, "disagree": 0}}}, "barrier_eV": {"count": 1, "mean": {"r²SCAN": 0.49, "PBEsol": 0.48, "RPBE": 0.42}, "methods'_agreement_beyond_0.05_eV": {"on_each_member's_sign": {"agree": 1, "disagree": 0}}}, "activation_over_the_host's_own_atom_eV": {"count": 1, "mean": {"r²SCAN": -0.19, "PBEsol": -0.1, "RPBE": -0.22}, "methods'_agreement_beyond_0.05_eV": {"on_each_member's_sign": {"agree": 1, "disagree": 0}}}}, "on_W_sites": {"substitution_energy_eV": {"count": 2, "mean": {"r²SCAN": 0.36, "PBEsol": 0.23, "RPBE": 0.35}, "r²SCAN's_range": [0.14, 0.59], "r²SCAN's_standard_error": 0.22, "methods'_agreement_beyond_0.05_eV": {"on_each_member's_sign": {"agree": 1, "disagree": 0, "too_close_to_tell": 1}, "on_each_pair's_order": {"agree": 1, "disagree": 0}}}, "binding_to_the_vacancy_eV": {"count": 1, "mean": {"r²SCAN": 0.3, "PBEsol": 0.28, "RPBE": 0.25}, "methods'_agreement_beyond_0.05_eV": {"on_each_member's_sign": {"agree": 1, "disagree": 0}}}, "barrier_eV": {"count": 1, "mean": {"PBEsol": 2.23, "RPBE": 2.02}, "methods'_agreement_beyond_0.05_eV": {"on_each_member's_sign": {"agree": 1, "disagree": 0}}}, "activation_over_the_host's_own_atom_eV": {"count": 1, "mean": {"PBEsol": -0.78, "RPBE": -0.82}, "methods'_agreement_beyond_0.05_eV": {"on_each_member's_sign": {"agree": 1, "disagree": 0}}}}}, "hops": [{"hop": 1, "cell": 1, "between_sites_of": "Ta", "barrier_eV": {"r²SCAN": 0.49, "PBEsol": 0.48, "RPBE": 0.42}, "end_over_start_eV": {"r²SCAN": -0.31, "PBEsol": -0.33, "RPBE": -0.31}, "substitution_energy_eV": {"r²SCAN": 0.66, "PBEsol": 0.47, "RPBE": 0.6}, "binding_to_the_vacancy_eV": {"r²SCAN": 0.2, "PBEsol": 0.17, "RPBE": 0.22}, "activation_over_the_host's_own_atom_eV": {"r²SCAN": -0.19, "PBEsol": -0.1, "RPBE": -0.22}, "barrier_of_the_host's_own_atom_eV": {"r²SCAN": 0.47, "PBEsol": 0.41, "RPBE": 0.42}, "vacancy's_formation_energy_with_no_guest_eV": {"r²SCAN": 3.08, "PBEsol": 3.1, "RPBE": 2.87}, "log10_of_the_hop's_rate_per_s": {"100 °C": {"r²SCAN": 6.3, "PBEsol": 6.4, "RPBE": 7.2, "spread": 0.9}, "400 °C": {"r²SCAN": 9.5, "PBEsol": 9.5, "RPBE": 10.0, "spread": 0.5}}, "in_r²SCAN": {"with_no_vacancy": {"distance_from_the_site_Å": 0.3, "neighbours": {"Si": {"count": 2, "shortest_Å": 2.44, "mean_Å": 2.51}, "Ta": {"count": 5, "shortest_Å": 2.8, "mean_Å": 2.94}, "W": {"count": 4, "shortest_Å": 2.85, "mean_Å": 3.0}}, "charge_e": -1.2, "volume_Å³": 19.9, "moment_μB": 0.0}, "at_the_start": {"neighbours": {"Si": {"count": 3, "shortest_Å": 2.52, "mean_Å": 2.64}, "Ta": {"count": 4, "shortest_Å": 2.89, "mean_Å": 2.99}, "W": {"count": 3, "shortest_Å": 2.84, "mean_Å": 2.88}}, "charge_e": -0.96, "volume_Å³": 21.1, "moment_μB": 0.0, "atoms_near": "Si -1.76 0.80 1.61; Si 2.56 0.21 -0.39; Si -1.21 0.58 -2.45; W 1.15 1.40 -2.19; W -2.77 -0.02 -0.64; Ta 1.67 -2.35 0.22; Ta -1.82 -2.11 0.80; W 1.66 2.43 0.26; Ta -1.14 2.75 -0.63; Si 0.30 -1.78 2.49; Ta 2.28 0.04 2.18"}, "at_the_top": {"neighbours": {"Si": {"count": 3, "shortest_Å": 2.55, "mean_Å": 2.69}, "Ta": {"count": 3, "shortest_Å": 2.76, "mean_Å": 3.03}, "W": {"count": 2, "shortest_Å": 2.75, "mean_Å": 2.77}}, "charge_e": -0.81, "volume_Å³": 21.8, "moment_μB": 0.0, "atoms_near": "Si -1.24 1.30 -1.81; Si 2.49 0.78 0.40; W 1.18 2.03 -1.43; Ta 1.76 -1.82 1.11; W -2.73 0.56 0.09; Ta -1.82 -1.57 1.54; Si -0.28 -2.87 -0.24; Si -1.66 1.36 2.29; Si 0.30 -1.11 3.23; Ta -1.07 3.32 0.08"}, "moving_most_across_the_top": "the guest", "at_the_end": {"neighbours": {"Si": {"count": 2, "shortest_Å": 2.57, "mean_Å": 2.57}, "Ta": {"count": 5, "shortest_Å": 3.03, "mean_Å": 3.21}, "W": {"count": 5, "shortest_Å": 2.89, "mean_Å": 3.06}}, "charge_e": -0.87, "volume_Å³": 21.9, "moment_μB": 0.0}, "jump_Å": 2.32, "neighbours_left_behind": 5, "other_atoms_that_moved_over_1_Å": [], "band": [[0.0, 0.0], [0.4, 0.2], [0.9, 0.47], [1.3, 0.33], [1.7, 0.06], [2.0, -0.19], [2.3, -0.29]], "moved_with_spin": false, "rise_in_the_cell's_pressure_from_start_to_top_GPa": 0.03, "estimated_change_at_a_relaxed_volume_eV": {"barrier": 0.0}}}, {"hop": 2, "cell": 1, "between_sites_of": "W", "no_barrier": "From both sites the guest relaxed to within 1 Å of one place, so it makes no hop between them.", "no_binding": "The guest's places with and without the vacancy are 2.2 Å apart, so the difference between two sites would count as binding.", "doubts": ["At the start, the guest lies over 1 Å from its place in the hop of the host's own atom."], "substitution_energy_eV": {"r²SCAN": 0.59, "PBEsol": 0.43, "RPBE": 0.54}, "barrier_of_the_host's_own_atom_eV": {"r²SCAN": 0.33, "PBEsol": 0.24, "RPBE": 0.26}, "vacancy's_formation_energy_with_no_guest_eV": {"r²SCAN": 2.27, "PBEsol": 2.39, "RPBE": 2.11}, "in_r²SCAN": {"with_no_vacancy": {"distance_from_the_site_Å": 0.1, "neighbours": {"Si": {"count": 3, "shortest_Å": 2.32, "mean_Å": 2.6}, "Ta": {"count": 5, "shortest_Å": 2.69, "mean_Å": 2.98}, "W": {"count": 4, "shortest_Å": 2.78, "mean_Å": 3.04}}, "charge_e": -1.32, "volume_Å³": 20.3, "moment_μB": 0.0}, "at_the_start": {"neighbours": {"Si": {"count": 1, "shortest_Å": 2.9, "mean_Å": 2.9}, "Ta": {"count": 6, "shortest_Å": 2.79, "mean_Å": 3.0}, "W": {"count": 3, "shortest_Å": 2.83, "mean_Å": 2.84}}, "charge_e": -1.11, "volume_Å³": 21.5, "moment_μB": 0.0}}}, {"hop": 3, "cell": 2, "between_sites_of": "W", "end_over_start_eV": {"r²SCAN": 0.44, "PBEsol": 0.53, "RPBE": 0.44}, "substitution_energy_eV": {"r²SCAN": 0.14, "PBEsol": 0.02, "RPBE": 0.16}, "binding_to_the_vacancy_eV": {"r²SCAN": 0.3, "PBEsol": 0.28, "RPBE": 0.25}, "activation_over_the_host's_own_atom_eV": {"PBEsol": -0.78, "RPBE": -0.82}, "barrier_of_the_host's_own_atom_eV": {"r²SCAN": 2.77, "PBEsol": 2.74, "RPBE": 2.59}, "vacancy's_formation_energy_with_no_guest_eV": {"r²SCAN": 1.08, "PBEsol": 1.14, "RPBE": 1.03}, "log10_of_the_hop's_rate_per_s": {"100 °C": {"r²SCAN": -17.3, "PBEsol": -17.3, "RPBE": -14.3, "spread": 3.0}, "400 °C": {"r²SCAN": -3.6, "PBEsol": -3.6, "RPBE": -1.9, "spread": 1.7}}, "in_r²SCAN": {"with_no_vacancy": {"distance_from_the_site_Å": 0.2, "neighbours": {"Si": {"count": 2, "shortest_Å": 2.63, "mean_Å": 2.76}, "Ta": {"count": 6, "shortest_Å": 2.69, "mean_Å": 2.92}, "W": {"count": 4, "shortest_Å": 2.72, "mean_Å": 2.86}}, "charge_e": -1.29, "volume_Å³": 19.9, "moment_μB": 0.0}, "at_the_start": {"neighbours": {"Si": {"count": 2, "shortest_Å": 2.47, "mean_Å": 2.66}, "Ta": {"count": 6, "shortest_Å": 2.71, "mean_Å": 2.89}, "W": {"count": 3, "shortest_Å": 2.73, "mean_Å": 2.84}}, "charge_e": -1.45, "volume_Å³": 20.8, "moment_μB": 0.0, "atoms_near": "Si -0.65 -2.38 -0.03; Ta -1.64 0.23 -2.14; W 1.88 0.73 1.83; W -1.87 2.06 0.37; Ta -2.47 -0.82 1.15; Si 2.75 0.50 -0.59; Ta 2.05 -1.98 0.46; Ta 0.55 2.58 -1.21; Ta 1.30 -0.07 -2.59; W -0.61 1.03 2.73; Ta 0.02 -1.81 2.51; Si 0.46 2.99 1.33"}, "at_the_top": {"neighbours": {"Si": {"count": 2, "shortest_Å": 2.42, "mean_Å": 2.52}, "Ta": {"count": 5, "shortest_Å": 2.58, "mean_Å": 2.98}, "W": {"count": 1, "shortest_Å": 3.05, "mean_Å": 3.05}}, "charge_e": -1.23, "volume_Å³": 22.8, "moment_μB": 0.0, "atoms_near": "Si -1.12 -1.64 1.38; Ta 0.96 1.32 -2.00; Si 2.25 1.32 0.38; Ta -2.29 1.19 -0.80; Ta 1.70 -1.21 1.73; W 1.77 -1.64 -1.86; Ta -0.08 -3.36 -0.46; W 1.29 1.51 2.80; Ta 0.09 3.50 -0.18; Ta -0.86 -0.03 -3.44"}, "moving_most_across_the_top": "the guest", "at_the_end": {"neighbours": {"Si": {"count": 2, "shortest_Å": 2.43, "mean_Å": 2.45}, "Ta": {"count": 6, "shortest_Å": 2.72, "mean_Å": 2.9}, "W": {"count": 2, "shortest_Å": 2.7, "mean_Å": 2.93}}, "charge_e": -1.57, "volume_Å³": 21.6, "moment_μB": 0.0}, "jump_Å": 2.96, "neighbours_left_behind": 7, "other_atoms_that_moved_over_1_Å": [], "band": [[0.0, 0.0], [0.2, 0.21], [0.6, 1.11], [1.0, 1.91], [1.5, 2.26], [1.9, 1.95], [2.3, 1.27], [2.6, 0.79], [2.9, 0.55], [3.0, 0.44]], "moved_with_spin": false, "rise_in_the_cell's_pressure_from_start_to_top_GPa": 0.66, "estimated_change_at_a_relaxed_volume_eV": {"barrier": 0.03}}}, {"hop": 4, "cell": 3, "between_sites_of": "Ta", "no_barrier": "From both sites the guest relaxed to within 1 Å of one place, so it makes no hop between them.", "no_binding": "The guest's places with and without the vacancy are 2.4 Å apart, so the difference between two sites would count as binding.", "doubts": ["At the start, the guest lies over 1 Å from its place in the hop of the host's own atom."], "substitution_energy_eV": {"r²SCAN": 2.01, "PBEsol": 1.68, "RPBE": 1.75}, "barrier_of_the_host's_own_atom_eV": {"r²SCAN": 1.41, "PBEsol": 1.34, "RPBE": 1.25}, "vacancy's_formation_energy_with_no_guest_eV": {"r²SCAN": 2.66, "PBEsol": 2.61, "RPBE": 2.42}, "in_r²SCAN": {"with_no_vacancy": {"distance_from_the_site_Å": 0.1, "neighbours": {"Si": {"count": 4, "shortest_Å": 2.6, "mean_Å": 2.66}, "Ta": {"count": 5, "shortest_Å": 2.72, "mean_Å": 3.09}, "W": {"count": 5, "shortest_Å": 2.88, "mean_Å": 3.02}}, "charge_e": -0.9, "volume_Å³": 18.6, "moment_μB": 0.0}, "at_the_start": {"neighbours": {"Si": {"count": 3, "shortest_Å": 2.47, "mean_Å": 2.64}, "Ta": {"count": 1, "shortest_Å": 3.5, "mean_Å": 3.5}, "W": {"count": 8, "shortest_Å": 2.83, "mean_Å": 2.98}}, "charge_e": -0.87, "volume_Å³": 20.6, "moment_μB": 0.0}}}], "run_times": ["r²SCAN relaxations and elastic bands in our DFT code, for a hop into a vacancy, 6 runs (99 atoms): 19 to 38 s each on one H100.", "searches for lower electronic states, and single points in r²SCAN, PBEsol and RPBE, in our DFT code, 6 runs (99 to 100 atoms): 38 to 137 s each on one H200.", "a search for paths on the learned potential PET-MAD-S 1.6, 4 runs (99 atoms): 58 to 759 s each on 4 vCPUs (AMD EPYC).", "searches for lower electronic states, and single points in r²SCAN, PBEsol and RPBE, in our DFT code, 9 runs (99 to 100 atoms): 44 to 134 s each on one H100.", "r²SCAN relaxations in our DFT code, of a guest on the host's site, 4 runs (100 atoms): 235 to 1,040 s each on 8 vCPUs (AMD EPYC, Intel Xeon).", "r²SCAN relaxations and elastic bands in our DFT code, for a hop into a vacancy, 2 runs (99 atoms): 36 to 38 s each on one H200.", "r²SCAN relaxation of an element's crystal in our DFT code, 3 runs (1 atoms): 7 to 11 s each on 8 vCPUs (AMD EPYC).", "PBEsol relaxation of an element's crystal in our DFT code, 3 runs (1 atoms): 7 to 8 s each on 8 vCPUs (AMD EPYC).", "RPBE relaxation of an element's crystal in our DFT code, 3 runs (1 atoms): 7 to 9 s each on 8 vCPUs (AMD EPYC)."]}